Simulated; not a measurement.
{"formula": "MnF2·2H2O", "space_group": "C2/m", "property": "orbital make-up of the electronic states", "method": {"name": "r²SCAN+U+rVV10 (U = 1.7 eV on Mn), with Löwdin's projections of the states", "program": "our DFT code", "known_error": "In our tests on eleven compounds of Cr to Ni, VASP's U, which acts on other orbitals than our DFT code's, gave the d states 1 to 9 points more of the valence edge, in one made the lowest empty state another band's, and moved the d states' centre up by up to 0.4 eV and the anion's p down by up to 0.6 in the five where those were compared, while another choice of orbitals often changes a share by 10 to 60% of itself."}, "notes": ["Our DFT code projects the states on free atoms' orbitals, made orthogonal by Löwdin's method, and our own script averages over energy, so counts and shares are approximate.", "A shell's centre is the mean energy of the middle 80% of its filled states, over all its element's atoms, and its marks are the means around their 10% and 90% points. Its count includes its share of the bonds, so a formally empty shell has one too.", "What a shell has below the lowest energy that is counted, as in the 2s bands of N, O and F, is left out, so its count can be short.", "Energies are from the valence-band top, and states are counted down to −12 eV. A shell may have gaps between its marks, so its centre is a mean and needn't be a level. Weight in a distant band can pull a mark far out, and the centre too.", "The U lowers the filled states of the shell that it acts on and raises the empty ones, so these figures depend on its size.", "The shares of the highest filled and the lowest empty state are means over any states that are degenerate with them. Those within 0.3 eV can differ, since a flatter band nearby can outweigh that state.", "The remaining notes are on the crystal's structure and ground state.", "In our tests on oxides of divalent Mn or Ni, the gap in r²SCAN with a U was mostly too narrow, by up to 1.8 eV.", "r²SCAN+U+rVV10 can choose the wrong magnetic order, or give one to a crystal that really has none."], "caution": "Some of these results are doubtful; see the notes after them.", "values": {"filled_shells": {"Mn 3d": {"electrons_per_atom": 5.1, "centre_eV": -1.8, "lower_mark_eV": -5.0, "upper_mark_eV": -0.1}, "O 2p": {"electrons_per_atom": 5.1, "centre_eV": -4.99, "lower_mark_eV": -8.5, "upper_mark_eV": -2.2}, "H 1s": {"electrons_per_atom": 0.3, "centre_eV": -8.1, "lower_mark_eV": -8.6, "upper_mark_eV": -5.7}, "F 2p": {"electrons_per_atom": 5.7, "centre_eV": -4.32, "lower_mark_eV": -5.8, "upper_mark_eV": -2.9}}, "shares_within_0.3_eV_of_the_valence_band_top_percent": {"Mn 3d": 69, "F 2p": 16, "O 2p": 10, "H 1s": 1, "the rest": 4}, "shares_within_0.3_eV_of_the_conduction_band_bottom_percent": {"H 1s": 29, "O 2p": 1, "F 2p": 1, "Mn 3d": 1, "the rest": 68}, "shares_of_the_highest_filled_state_percent": {"Mn 3d": 69, "O 2p": 14, "F 2p": 11, "H 1s": 1, "the rest": 5}, "shares_of_the_lowest_empty_state_percent": {"H 1s": 29, "Mn 3d": 1, "the rest": 70}}, "structure": {"cell": {"a": 6.377, "b": 7.859, "c": 3.241, "beta": 102.2}, "sites": [["Mn", "2a", 0, 0, 0], ["O", "4g", 0, 0.271, 0], ["H", "8j", 0.1021, 0.3449, 0.1853], ["F", "4i", 0.2255, 0, 0.5841]], "relaxed_in": "r²SCAN+U+rVV10 (U = 1.7 eV on Mn)", "starting_structure": "a calculated one, made by putting other elements into a structure from the Materials Project or the Crystallography Open Database and relaxing it with the learned potential PET-OMat"}, "ground_state": {"method": "r²SCAN+U+rVV10", "program": "our DFT code", "energy_above_hull_meV_per_atom": 6, "magnetic_order": "antiferromagnetic"}, "notes_on_the_results": {"notes": ["The rest of the states lies in shells that aren't named, such as most elements' outer s, or in no orbital, as between the atoms. At the conduction-band bottom it is so large that the named shells are a poor description. Most metals' empty p shells aren't projected on, so their neighbours' counts and shares take in part of that weight."]}, "run_times": {"this_property": ["Our DFT code, r²SCAN+U+rVV10 single point with density of states (18 atoms, 128 k-points, 1,134-point k-mesh for the density of states, spin-polarised): 64 s on 16 vCPUs (Intel Xeon)."]}}